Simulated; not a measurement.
{"formula": "PbO2", "space_group": "I4/m", "property": "orbital make-up of the electronic states", "method": {"name": "r²SCAN, with Löwdin's projections of the states", "program": "our DFT code", "known_error": "In our tests on 61 crystals, our DFT code and VASP agreed within 0.05 eV on a centre and 1 point on a share nine times in ten, but another choice of orbitals often changes a share by 10 to 60% of itself, and typically moves a centre by 0.1 eV, or by 0.3 for an early metal's d and 0.7 for a metal's p."}, "notes": ["Our DFT code projects the states on free atoms' orbitals, made orthogonal by Löwdin's method, and our own script averages over energy, so counts and shares are approximate.", "A shell's centre is the mean energy of the middle 80% of its filled states, over all its element's atoms, and its marks are the means around their 10% and 90% points. Its count includes its share of the bonds, so a formally empty shell has one too.", "What a shell has below the lowest energy that is counted, as in the 2s bands of N, O and F, is left out, so its count can be short.", "Energies are from the valence-band top, and states are counted down to −12 eV, or −17 for Pb 6s. A shell may have gaps between its marks, so its centre is a mean and needn't be a level. Weight in a distant band can pull a mark far out, and the centre too.", "The shares of the highest filled and the lowest empty state are means over any states that are degenerate with them. Those within 0.3 eV can differ, since a flatter band nearby can outweigh that state.", "The rest of the states lies in shells that aren't named, such as most elements' outer s, or in no orbital, as between the atoms.", "These states are calculated without spin–orbit coupling, which would split Pb 6p."], "caution": "The crystal's structure or ground state is in some doubt; see the notes after the results.", "values": {"filled_shells": {"Pb 6s": {"electrons_per_atom": 1.0, "centre_eV": -6.54, "lower_mark_eV": -7.6, "upper_mark_eV": -4.7}, "Pb 6p": {"electrons_per_atom": 0.9, "centre_eV": -2.78, "lower_mark_eV": -3.8, "upper_mark_eV": -1.3}, "O 2p": {"electrons_per_atom": 4.9, "centre_eV": -1.55, "lower_mark_eV": -4.7, "upper_mark_eV": -0.2}}, "shares_within_0.3_eV_of_the_valence_band_top_percent": {"O 2p": 97, "the rest": 3}, "shares_within_0.3_eV_of_the_conduction_band_bottom_percent": {"O 2p": 50, "Pb 6s": 37, "Pb 6p": 2, "the rest": 11}, "shares_of_the_highest_filled_state_percent": {"O 2p": 97, "the rest": 3}, "shares_of_the_lowest_empty_state_percent": {"O 2p": 50, "Pb 6s": 38, "Pb 6p": 1, "the rest": 11}}, "structure": {"cell": {"a": 11.205, "c": 3.379}, "sites": [["Pb", "8h", 0.1509, 0.3351, 0], ["O", "8h", 0.0413, 0.6596, 0], ["O", "8h", 0.2893, 0.6559, 0]], "relaxed_in": "r²SCAN", "starting_structure": "a calculated one from the Alexandria database"}, "ground_state": {"method": "r²SCAN", "program": "our DFT code", "energy_above_hull_meV_per_atom": 76, "magnetic_order": "none"}, "notes_on_the_results": {"notes": ["The remaining notes are on the crystal's structure and ground state.", "The crystal lies 76 meV per atom above another structure of this formula, a measured one (COD 9014175) in space group P4_2/mnm.", "At its size, the gap in r²SCAN is typically 20 to 40% too narrow, by our tests, and can be under half the real one."]}, "run_times": {"this_property": ["Our DFT code, r²SCAN single point with density of states (12 atoms, 9×9×9 k-mesh, 17×17×17 k-mesh for the density of states): 42 s on 16 vCPUs (AMD EPYC)."]}}